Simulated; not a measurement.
{"reaction": "[Bi(C₂H₈NO)(OH)(H₂O)₅]³⁺ + C₂H₇NO ⇌ [Bi(C₂H₆NO)(C₂H₈NO)(H₂O)₄]³⁺ + 2 H₂O", "what": "Binding of C₂H₇NO, to give Bi(III) with 2 × ethanolamine, at a net charge of +3", "ligand": {"name": "ethanolamine", "as_a_neutral_molecule": "C₂H₇NO", "SMILES_without_its_movable_protons,_and_with_its_donors_numbered": "[NH2:1]CC[O-:2]"}, "about": "An equilibrium in water at 25 °C and infinite dilution, of the sort that decides what wet etches, cleans and polishes dissolve and keep in solution. A complex here has one central atom, and is given in its lowest form found, with whatever number of bound waters that has. Ions and ligands are crossed to fill series, so many of these species would really precipitate, polymerise or react further, or form too slowly to be seen, and none of that is considered.", "series": ["Binding of C₂H₇NO, to give M(III) with 2 × ethanolamine, at a net charge of +3", "Binding of L, with a charge of 0, to give Bi(III) with 2 × L, at a net charge of +3", "Binding of C₂H₇NO, to give Bi(III) with n × ethanolamine, at a net charge of +3"], "method": {"solvent": "There are two models of the water, both inside a continuum. The fuller one gives each solute 12 explicit outer waters, beyond any that are bound to its centre. The other has no outer waters. The continuum has no hydrogen bonds, and hydrates small or highly charged ions too weakly, so without outer waters a reaction that neutralises charge is often too favourable by many powers of ten.", "structures": "The learned potential OrbMol-v2, with a cheap continuum and corrections from DFT, searched the number of bound waters, the donors, the protons' places, the shape and the conformation. The lowest forms were then relaxed in B3LYP-D4 by PySCF, in C-PCM water with SMD's radii, with def2-SVP on H to F, def2-TZVP on heavier atoms (less the main groups' f functions), and diffuse functions on N, chalcogens and halogens. They were ranked by their free energy in ωB97M-V, the main method, less 8 kJ/mol for each bound water, which is our estimate of its gain from outer waters. The lowest was given outer waters, as were any close second and any likely form with one or two more bound waters, which may last only among outer ones. The lowest of those was then taken, by that method and the potential's vibrations, or by DFT's own where those were in doubt. It's used in every method. The model with no outer waters uses the form from which that cluster was begun, which needn't be its own lowest. Except under its clusters, a species is described below as it is with no outer waters.", "outer_waters": "The learned potential searched about 250 arrangements of the outer waters on that form, and B3LYP-D4 relaxed the whole of the likeliest cluster in which the solute keeps its protons and ligands. Its vibrations are from one-sided differences of DFT's forces, less the potential's estimate of their anharmonic error. A solute X has the chemical potential of X(H₂O)₁₂, less that of (H₂O)₁₂ at a twelfth of the liquid's concentration. One minimum so stands for the liquid's many arrangements. Bound waters may come off as it relaxes, which leaves more than 12 outer ones, and those further ones are subtracted at water's own chemical potential. The solute's conformation isn't searched again among the waters, so it may keep an inner hydrogen bond that they would really open. A free ligand, or an ion with only water's ligands, usually has the mean of two or three independent searches. Any CCSD(T) value with outer waters is ωB97M-V's, plus what CCSD(T) changes in the reaction without them, in which each proton is for this counted as H₃O⁺ less H₂O. There is none if a species has another form among the waters.", "free_energies": "All methods share the terms for nuclear motion: a rigid rotor with B3LYP-D4's unscaled harmonic vibrations, from differences of its forces, with Grimme's free-rotor entropy for modes under about 100 cm⁻¹. Small imaginary wavenumbers, which waters' nearly free turns often give, count as real. The terms include the spin's multiplicity and the symmetry number, which for a complex and its clusters is that of its donors on the nearest ideal polyhedron, halved if it's chiral and its ligand isn't. A linear complex has the whole molecule's, if that is larger. Other forms, conformers and orbital degeneracy aren't counted. Solutes are at 1 mol/L, and water is the pure liquid.", "energies": "Final energies are single points by PySCF, in the def2-TZVPD basis with density fitting, in SMD's continuum of water at 25 °C, with SMD18's radii for Br and I and at least 2 Å for each metal. Elements past Kr have def2's scalar-relativistic core potentials, and there is no other relativity, no spin–orbit coupling and no counterpoise correction. The second continuum is C-PCM, with 1.2 times the van der Waals radii (1.32 Å for H, and at least 2.4 Å for metals) and no surface tensions. The values in a vacuum are on the same structures. There most ions with two or more negative charges don't bind their last electrons, which only the basis holds in.", "water": "With outer waters, a water molecule's chemical potential is the step from (H₂O)₁₂ to (H₂O)₁₃, by the means of about 16 searches of each. Without them, it's that of one molecule in the continuum, at 55.34 mol/L.", "properties": "Charges, spins and Wiberg's bond orders are of ωB97M-V's orbitals in SMD, in intrinsic atomic orbitals that are built on the free atoms' Hartree–Fock orbitals. The frontier levels are that calculation's too, where the lowest empty one is often a diffuse state, and the dipole is about the centre of mass.", "tests": "Of 464 species that were searched again with twice the starts, 13 came out over 14 kJ/mol lower with outer waters, which is 2.5 powers of ten in a constant, and 13 as much higher. The largest fall was 25 kJ/mol. Of 925 searches of outer waters on ions that had several, 1 ended over 25 kJ/mol above their middle one, or the lower of two. Such a stray is left out, but wouldn't be noticed in a complex with a ligand, which nearly always has only one. In 189 reactions with no outer waters, ωB97M-V/def2-QZVPPD was 2.9 kJ/mol from the main method on average (4.2% of their free energies' mean size). In 189 reactions with no outer waters, ωB97M-V by Psi4 was 0.9 kJ/mol from the main method on average (1.3% of their free energies' mean size).", "runs": "The runs below include those on rival forms, whose warnings needn't apply to the forms that are used."}, "results": [{"model": "with 12 outer waters", "equation": "[Bi(C₂H₈NO)(OH)(H₂O)₅]³⁺ + C₂H₇NO ⇌ [Bi(C₂H₆NO)(C₂H₈NO)(H₂O)₄]³⁺ + 2 H₂O", "known_error": "Against 553 binding constants that were measured, or follow from measured constants, ωB97M-V's values with 12 outer waters were 2.5 powers of ten off on average (50% of their mean size), with a mean error of +1.8. The other methods' average misses were: PBE0-D3(BJ) 3.3, r²SCAN-D4 2.9, CCSD(T) 2.5 (on 131). Between like-charged cases that differ only in the ion or the ligand, the 2741 changes were off by 67% of their measured mean size, and 92% of the 1754 of a power of ten or more had the right sign. Within one oxidation state, the 2708 changes were off by 67% of their measured mean size, and 92% of the 1736 of a power of ten or more had the right sign. The check of ωB97M-V, whose marks were 2 powers of ten, 50% and 85%, was missed. For the 172 with a ligand that we class, like this one, as binding by two donors, the mean error was +2.3, with a standard deviation of 1.8. For the 3 with this ion, the mean error was +3.4. Too few have this case's charges or this ligand to give an error for those.", "scatter": "Independent searches of one solute's outer waters scatter by about 6 kJ/mol, which here is a standard deviation of about 1.5 in the value.", "log₁₀ K of binding": {"ωB97M-V": 6.1, "PBE0-D3(BJ)": 7.0, "r²SCAN-D4": 6.1}, "agreement": "The 3 methods agree in sign, and span 0.9, or 15% of ωB97M-V's value. They share the structures and the model of the water, whose errors aren't in that spread."}, {"model": "with no outer waters", "equation": "[Bi(C₂H₈NO)(OH)(H₂O)₅]³⁺ + C₂H₇NO ⇌ [Bi(C₂H₆NO)(C₂H₈NO)(H₂O)₄]³⁺ + 2 H₂O", "known_error": "Against 553 binding constants that were measured, or follow from measured constants, ωB97M-V's values with no outer waters were 9.3 powers of ten off on average (185% of their mean size), with a mean error of +9.3. The other methods' average misses were: PBE0-D3(BJ) 10.0, r²SCAN-D4 10.1, LC-ωPBE-D3(BJ) 10.4, CCSD(T) 9.1 (on 188). Between like-charged cases that differ only in the ion or the ligand, the 2741 changes were off by 121% of their measured mean size, and 93% of the 1754 of a power of ten or more had the right sign. Within one oxidation state, the 2708 changes were off by 120% of their measured mean size, and 93% of the 1736 of a power of ten or more had the right sign. The check of ωB97M-V, whose marks were 2 powers of ten, 50% and 85%, was missed. For the 172 with a ligand that we class, like this one, as binding by two donors, the mean error was +9.8, with a standard deviation of 4.6. For the 3 with this ion, the mean error was +9.9. Too few have this case's charges or this ligand to give an error for those.", "log₁₀ K of binding": {"ωB97M-V": 8.8, "PBE0-D3(BJ)": 9.8, "r²SCAN-D4": 9.0, "LC-ωPBE-D3(BJ)": 10.4}, "agreement": "The 4 methods agree in sign, and span 1.6, or 18% of ωB97M-V's value. They share the structures and the model of the water, whose errors aren't in that spread.", "in_another_continuum": {"ωB97M-V in C-PCM": 11.1}}], "free_energy's_parts_kJ_per_mol": {"ωB97M-V energy in a vacuum": -84.3, "ωB97M-V SMD solvation": 40.0, "B3LYP-D4 nuclear motion, with spin and symmetry": -5.8, "total with no outer waters": -50.2, "ωB97M-V change to the model with outer waters": 15.1, "total with 12 outer waters": -35.0}, "species": [{"species": "[Bi(C₂H₈NO)(OH)(H₂O)₅]³⁺", "spin": "singlet", "coordination_number": 7, "shape": "distorted pentagonal bipyramidal", "bonds_to_the_centre": [{"donor": "alcohol OH of C₂H₈NO", "B3LYP-D4_lengths_Å": [2.519], "ωB97M-V_bond_orders": [0.22]}, {"donor": "OH", "B3LYP-D4_lengths_Å": [2.145], "ωB97M-V_bond_orders": [0.66]}, {"donor": "H₂O", "B3LYP-D4_lengths_Å": [2.473, 2.503, 2.512, 2.578, 2.823], "ωB97M-V_bond_orders": [0.26, 0.24, 0.24, 0.2, 0.1]}], "ωB97M-V_charges_e": {"Bi": 1.81, "C₂H₈NO": 1.02, "H₂O, on average": 0.13, "OH": -0.48}, "the_ligands'_movable_protons_are_on": {"amine N": 1, "alcohol O, bound to the centre": 1}, "most_positive_proton": {"on": "O", "ωB97M-V_charge_e": 0.434, "B3LYP-D4_bond_length_Å": 0.972}, "ωB97M-V_levels_eV": {"highest filled": -11.036, "lowest empty": 0.438}, "ωB97M-V_dipole_D": 8.88, "ωB97M-V_SMD_solvation_energy_kJ_per_mol": -1723.1, "B3LYP-D4_zero_point_energy_kJ_per_mol": 652.0, "symmetry_number": 1, "searched": {"relaxations by the learned potential": 352, "constitutions ranked by DFT": 48, "forms that DFT began to relax": 14}, "other_forms": [{"form": "[Bi(C₂H₇NO)(H₂O)₆]³⁺", "spin": "singlet", "shape": "dodecahedral", "donors": {"amine N of C₂H₇NO": 1, "alcohol OH of C₂H₇NO": 1, "H₂O": 6}, "the_ligands'_movable_protons_are_on": {"alcohol O, bound to the centre": 1}, "free_energy_above_it_with_no_outer_waters_kJ_per_mol": {"ωB97M-V": -3.5, "PBE0-D3(BJ)": -1.3, "r²SCAN-D4": -2.3, "LC-ωPBE-D3(BJ)": -1.9}}, {"form": "[Bi(C₂H₈NO)(OH)(H₂O)₄]³⁺", "spin": "singlet", "shape": "pentagonal pyramidal", "donors": {"alcohol OH of C₂H₈NO": 1, "H₂O": 4, "OH": 1}, "the_ligands'_movable_protons_are_on": {"amine N": 1, "alcohol O, bound to the centre": 1}, "free_energy_above_it_with_no_outer_waters_kJ_per_mol": {"ωB97M-V": -6.9, "PBE0-D3(BJ)": -4.0, "r²SCAN-D4": -3.4, "LC-ωPBE-D3(BJ)": -8.6}}], "forms_compared_with_outer_waters": {"about": "Each is from its own search, and as DFT left it. Their free energies are by ωB97M-V and the learned potential's vibrations, and are unsure by about 10 kJ/mol. ", "forms": [{"form": "[Bi(C₂H₈NO)(OH)(H₂O)₅]³⁺", "spin": "singlet", "shape": "pentagonal bipyramidal", "donors": {"alcohol OH of C₂H₈NO": 1, "H₂O": 5, "OH": 1}, "the_ligands'_movable_protons_are_on": {"amine N": 1, "alcohol O, bound to the centre": 1}, "free_energy_kJ_per_mol": 0}, {"form": "[Bi(C₂H₇NO)(H₂O)₆]³⁺", "spin": "singlet", "shape": "dodecahedral", "donors": {"amine N of C₂H₇NO": 1, "alcohol OH of C₂H₇NO": 1, "H₂O": 6}, "the_ligands'_movable_protons_are_on": {"alcohol O, bound to the centre": 1}, "free_energy_kJ_per_mol": 6}]}, "its_clusters_with_outer_waters": [{"hydrogen_bonds_given_to_the_outer_waters": 12, "hydrogen_bonds_taken_from_them": 4, "ωB97M-V_charge_on_them_e": 0.59, "B3LYP-D4_bonds_to_the_centre_Å": {"alcohol OH of C₂H₈NO": [2.499], "OH": [2.166], "H₂O": [2.486, 2.53, 2.538, 2.574, 2.887]}, "ωB97M-V_chemical_potential_less_that_with_no_outer_waters_kJ_per_mol": -29.4}]}, {"species": "C₂H₇NO", "spin": "singlet", "the_ligands'_movable_protons_are_on": {"alcohol O": 1}, "most_positive_proton": {"on": "O", "ωB97M-V_charge_e": 0.397, "B3LYP-D4_bond_length_Å": 0.97}, "ωB97M-V_most_negative_donor's_charge_e": -0.72, "ωB97M-V_levels_eV": {"highest filled": -9.259, "lowest empty": 1.244}, "ωB97M-V_dipole_D": 1.69, "ωB97M-V_SMD_solvation_energy_kJ_per_mol": -39.8, "B3LYP-D4_zero_point_energy_kJ_per_mol": 255.5, "symmetry_number": 1, "searched": {"relaxations by the learned potential": 132, "constitutions ranked by DFT": 2, "forms that DFT began to relax": 4}, "its_clusters_with_outer_waters": [{"hydrogen_bonds_given_to_the_outer_waters": 1, "hydrogen_bonds_taken_from_them": 3, "ωB97M-V_charge_on_them_e": -0.17, "ωB97M-V_chemical_potential_less_that_with_no_outer_waters_kJ_per_mol": 5.1}, {"hydrogen_bonds_given_to_the_outer_waters": 2, "hydrogen_bonds_taken_from_them": 3, "ωB97M-V_charge_on_them_e": -0.16, "ωB97M-V_chemical_potential_less_that_with_no_outer_waters_kJ_per_mol": 7.3}, {"hydrogen_bonds_given_to_the_outer_waters": 1, "hydrogen_bonds_taken_from_them": 2, "ωB97M-V_charge_on_them_e": -0.12, "ωB97M-V_chemical_potential_less_that_with_no_outer_waters_kJ_per_mol": 11.8}]}, {"species": "[Bi(C₂H₆NO)(C₂H₈NO)(H₂O)₄]³⁺", "spin": "singlet", "coordination_number": 7, "shape": "distorted pentagonal bipyramidal", "bonds_to_the_centre": [{"donor": "alcohol O of C₂H₆NO", "B3LYP-D4_lengths_Å": [2.174], "ωB97M-V_bond_orders": [0.6]}, {"donor": "amine N of C₂H₆NO", "B3LYP-D4_lengths_Å": [2.415], "ωB97M-V_bond_orders": [0.44]}, {"donor": "alcohol OH of C₂H₈NO", "B3LYP-D4_lengths_Å": [2.624], "ωB97M-V_bond_orders": [0.17]}, {"donor": "H₂O", "B3LYP-D4_lengths_Å": [2.496, 2.501, 2.71, 2.718], "ωB97M-V_bond_orders": [0.24, 0.24, 0.14, 0.14]}], "ωB97M-V_charges_e": {"Bi": 1.73, "C₂H₆NO": -0.19, "C₂H₈NO": 0.98, "H₂O, on average": 0.12}, "the_ligands'_movable_protons_are_on": {"amine N": 1, "alcohol O, bound to the centre": 1}, "most_positive_proton": {"on": "O", "ωB97M-V_charge_e": 0.434, "B3LYP-D4_bond_length_Å": 0.972}, "ωB97M-V_levels_eV": {"highest filled": -10.387, "lowest empty": 0.418}, "ωB97M-V_dipole_D": 6.21, "ωB97M-V_SMD_solvation_energy_kJ_per_mol": -1661.4, "B3LYP-D4_zero_point_energy_kJ_per_mol": 787.8, "symmetry_number": 0.5, "searched": {"relaxations by the learned potential": 220, "constitutions ranked by DFT": 32, "forms that DFT began to relax": 9}, "other_forms": [{"form": "[Bi(C₂H₇NO)(C₂H₈NO)(OH)(H₂O)₄]³⁺", "spin": "singlet", "shape": "pentagonal bipyramidal", "donors": {"alcohol O of C₂H₇NO": 1, "alcohol OH of C₂H₈NO": 1, "H₂O": 4, "OH": 1}, "the_ligands'_movable_protons_are_on": {"amine N": 2, "alcohol O, bound to the centre": 1}, "free_energy_above_it_with_no_outer_waters_kJ_per_mol": {"ωB97M-V": 19.7, "PBE0-D3(BJ)": 18.2, "r²SCAN-D4": 13.6, "LC-ωPBE-D3(BJ)": 22.3}}, {"form": "[Bi(C₂H₇NO)₂(H₂O)₅]³⁺", "spin": "singlet", "shape": "pentagonal bipyramidal", "donors": {"amine N of C₂H₇NO": 1, "alcohol O of C₂H₇NO": 1, "H₂O": 5}, "the_ligands'_movable_protons_are_on": {"alcohol O": 1, "amine N": 1}, "free_energy_above_it_with_no_outer_waters_kJ_per_mol": {"ωB97M-V": 27.3, "PBE0-D3(BJ)": 28.8, "r²SCAN-D4": 26.0, "LC-ωPBE-D3(BJ)": 33.1}}], "B3LYP-D4_harmonic_wavenumbers_cm⁻¹": "34 37 56 60 72 86 90 91 106 110 112 126 138 144 152 160 169 180 183 219 224 241 266 280 312 316 318 339 358 368 381 391 406 449 476 505 532 546 548 580 605 662 850 877 884 896 964 1012 1019 1025 1073 1092 1104 1119 1150 1192 1267 1278 1308 1338 1362 1367 1393 1402 1426 1446 1457 1462 1467 1535 1565 1571 1573 1574 1600 1615 1636 2699 3020 3066 3067 3080 3090 3132 3132 3155 3448 3475 3511 3551 3699 3733 3737 3751 3752 3811 3816 3831 3833", "B3LYP-D4_atoms_Å": "Bi 0.000 0.000 0.000; N 2.044 -0.372 1.232; C 3.178 0.078 0.395; C 2.765 1.343 -0.348; O 1.536 1.139 -1.035; H 2.129 -1.360 1.485; H 1.998 0.159 2.107; H 4.072 0.261 1.011; H 3.404 -0.724 -0.322; H 2.667 2.185 0.360; H 3.545 1.605 -1.083; N 1.922 0.167 -3.509; C 0.677 0.193 -4.325; C -0.422 -0.658 -3.720; O -0.890 -0.170 -2.462; H 2.658 0.732 -3.948; H 2.290 -0.789 -3.420; H 0.360 1.243 -4.408; H 0.916 -0.182 -5.330; H -0.068 -1.685 -3.546; H -1.258 -0.702 -4.436; O 0.932 -2.156 -0.860; O 0.007 1.797 1.733; O -0.621 -1.354 2.264; O -1.436 2.094 -0.970; H 1.764 0.549 -2.523; H -1.298 0.709 -2.557; H 0.304 -2.606 -1.449; H 1.740 -2.039 -1.389; H -0.687 2.451 1.544; H -0.191 1.456 2.622; H -0.305 -2.272 2.246; H -1.584 -1.428 2.362; H -0.919 2.916 -0.981; H -2.241 2.307 -0.470", "forms_compared_with_outer_waters": {"about": "Each is from its own search, and as DFT left it. Their free energies are by ωB97M-V and the learned potential's vibrations, and are unsure by about 10 kJ/mol. ", "forms": [{"form": "[Bi(C₂H₆NO)(C₂H₈NO)(H₂O)₄]³⁺", "spin": "singlet", "shape": "pentagonal bipyramidal", "donors": {"amine N of C₂H₆NO": 1, "alcohol O of C₂H₆NO": 1, "alcohol OH of C₂H₈NO": 1, "H₂O": 4}, "the_ligands'_movable_protons_are_on": {"amine N": 1, "alcohol O, bound to the centre": 1}, "free_energy_kJ_per_mol": 0}, {"form": "[Bi(C₂H₇NO)(C₂H₈NO)(OH)(H₂O)₃]³⁺", "spin": "singlet", "shape": "octahedral", "donors": {"alcohol O of C₂H₇NO": 1, "alcohol OH of C₂H₈NO": 1, "H₂O": 3, "OH": 1}, "the_ligands'_movable_protons_are_on": {"amine N": 2, "alcohol O, bound to the centre": 1}, "free_energy_kJ_per_mol": 7}]}, "its_clusters_with_outer_waters": [{"hydrogen_bonds_given_to_the_outer_waters": 10, "hydrogen_bonds_taken_from_them": 4, "ωB97M-V_charge_on_them_e": 0.45, "B3LYP-D4_bonds_to_the_centre_Å": {"alcohol O of C₂H₆NO": [2.219], "amine N of C₂H₆NO": [2.399], "alcohol OH of C₂H₈NO": [2.79], "H₂O": [2.393, 2.525, 2.63, 2.74]}, "ωB97M-V_chemical_potential_less_that_with_no_outer_waters_kJ_per_mol": -24.3}], "the_first_cluster's_B3LYP-D4_atoms_Å": "Bi 0.000 0.000 0.000; N 2.021 0.420 1.224; C 2.973 1.084 0.311; C 2.233 2.144 -0.493; O 1.080 1.586 -1.115; H 2.409 -0.457 1.591; H 1.798 1.017 2.026; H 3.804 1.538 0.872; H 3.382 0.317 -0.362; H 1.931 2.977 0.169; H 2.904 2.550 -1.267; N 1.555 0.665 -3.640; C 0.335 0.303 -4.411; C -0.360 -0.929 -3.861; O -0.870 -0.748 -2.543; H 2.079 1.404 -4.121; H 2.190 -0.154 -3.522; H -0.339 1.171 -4.402; H 0.635 0.106 -5.449; H 0.334 -1.780 -3.814; H -1.178 -1.193 -4.551; O 1.581 -1.836 -0.713; O -0.838 1.615 1.553; O -0.486 -1.325 2.219; O -2.111 1.194 -1.274; H 1.335 1.021 -2.668; H -1.506 -0.001 -2.489; H 1.053 -2.673 -0.797; H 2.101 -1.735 -1.554; H -0.831 2.583 1.328; H -0.507 1.493 2.479; H -0.089 -2.238 2.208; H -1.454 -1.435 2.022; H -1.844 2.119 -1.462; H -2.869 1.215 -0.638; O -4.047 1.115 0.629; H -3.947 1.991 1.088; H -4.970 1.077 0.337; O 3.033 -1.646 -2.981; H 3.994 -1.638 -2.863; H 2.829 -2.434 -3.547; O 3.060 -2.429 1.524; H 3.945 -2.802 1.403; H 2.698 -2.288 0.617; O 0.115 0.722 3.907; H -0.455 0.778 4.689; H -0.096 -0.146 3.484; O 0.007 -4.032 -0.608; H 0.131 -4.815 -1.165; H -0.885 -3.666 -0.835; O -2.268 -2.662 -1.163; H -2.983 -3.067 -1.677; H -1.834 -2.012 -1.768; O -0.661 3.484 -1.729; H -0.453 3.985 -2.531; H 0.069 2.813 -1.599; O -3.020 -1.445 1.265; H -3.364 -0.542 1.087; H -2.823 -1.831 0.383; O -1.114 4.181 0.820; H -0.925 4.108 -0.151; H -0.549 4.890 1.161; O 2.271 -3.785 -4.476; H 2.423 -3.686 -5.429; H 2.716 -4.616 -4.244; O -3.687 3.586 1.708; H -3.664 3.613 2.677; H -2.789 3.873 1.423; O 0.678 -3.765 2.091; H 0.423 -3.992 1.168; H 1.600 -3.436 2.005"}], "run_times": ["a search by a learned potential (OrbMol-v2, with a cheap continuum), with single points by B3LYP-D4 in C-PCM water in PySCF, 3 runs (3 to 36 atoms): 18 to 1,062 s each on 8 vCPUs (AMD EPYC).", "relaxation of the likeliest forms by B3LYP-D4 in C-PCM water, in PySCF, 3 runs (36 to 41 atoms): 749 to 1,915 s each on 16 vCPUs (Intel Xeon).", "a search by a learned potential (OrbMol-v2, with a cheap continuum), with single points and forces by B3LYP-D4 in C-PCM water in PySCF (36 atoms): 1,626 s on 8 vCPUs (AMD EPYC).", "relaxation of the likeliest forms by B3LYP-D4 in C-PCM water, in PySCF, 2 runs (3 to 11 atoms): 17 to 141 s each on 4 vCPUs (AMD EPYC, Intel Xeon).", "vibrations by B3LYP-D4 in C-PCM water, in PySCF, 2 runs (3 to 11 atoms): 5 to 93 s each on 4 vCPUs (AMD EPYC).", "def2-TZVPD single points in PySCF, in four functionals in SMD water, and in ωB97M-V also in C-PCM and a vacuum, 9 runs (3 to 30 atoms): 11 to 1,252 s each on 4 vCPUs (AMD EPYC, Intel Xeon).", "def2-TZVPD single points in PySCF, in four functionals in SMD water, and in ωB97M-V also in C-PCM and a vacuum, 8 runs (33 to 41 atoms): 907 to 1,677 s each on 8 vCPUs (AMD EPYC, Intel Xeon).", "vibrations by B3LYP-D4 in C-PCM water, in PySCF, 4 runs (27 to 30 atoms): 771 to 1,182 s each on 16 vCPUs (AMD EPYC).", "relaxation of the likeliest forms by B3LYP-D4 in C-PCM water, in PySCF (30 atoms): 223 s on 8 vCPUs (Intel Xeon).", "a search of outer waters by a learned potential (OrbMol-v2, with a cheap continuum), 7 runs (47 to 74 atoms): 714 to 2,068 s each on 32 vCPUs (AMD EPYC, Intel Xeon).", "relaxation with outer waters by B3LYP-D4 in C-PCM water, in PySCF, 4 runs (66 to 74 atoms): 678 to 3,502 s each on 32 vCPUs (AMD EPYC).", "def2-TZVPD single points in PySCF, in three functionals in SMD water, 3 runs (66 to 71 atoms): 888 to 1,303 s each on 32 vCPUs (AMD EPYC, Intel Xeon).", "vibrations with outer waters by B3LYP-D4 in C-PCM water, in PySCF, 11 runs (47 to 71 atoms): 1,372 to 9,012 s each on 32 vCPUs (AMD EPYC, Intel Xeon).", "relaxation with outer waters by B3LYP-D4 in C-PCM water, in PySCF, 3 runs (47 atoms): 538 to 702 s each on 16 vCPUs (AMD EPYC, Intel Xeon).", "def2-TZVPD single points in PySCF, in three functionals in SMD water, 3 runs (47 atoms): 525 to 558 s each on 16 vCPUs (AMD EPYC, Intel Xeon).", "a search by a learned potential (OrbMol-v2, with a cheap continuum), with single points and forces by B3LYP-D4 in C-PCM water in PySCF (41 atoms): 1,209 s on 16 vCPUs (AMD EPYC).", "vibrations by B3LYP-D4 in C-PCM water, in PySCF, 3 runs (35 to 38 atoms): 1,369 to 2,565 s each on 32 vCPUs (AMD EPYC).", "a search for forms with more bound waters by a learned potential (OrbMol-v2, with a cheap continuum), with single points by B3LYP-D4 in C-PCM water in PySCF (41 atoms): 154 s on 8 vCPUs (Intel Xeon).", "def2-TZVPD single points in PySCF, in three functionals in SMD water (74 atoms): 1,054 s on 60 vCPUs (AMD EPYC)."]}